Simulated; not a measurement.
{"formula": "ScCo2Ge", "space_group": "Fm-3m", "property": "Bader charges", "method": {"name": "r²SCAN, with Bader's analysis of the density", "program": "our DFT code", "known_error": "In our tests on over 100 crystals, our DFT code's and VASP's mean charges of an element differed by 0.01 e in the median, and by about 0.3 e at most, in perchlorates, where our DFT code's match a calculation with all the electrons."}, "notes": ["A Bader charge is not an oxidation state: in a salt it's usually smaller, and in an alloy it also counts how the atoms share the space.", "Our own script averages the atoms' charges, and gives any maximum of the density on a bond between two like atoms of a non-metal or metalloid to those atoms.", "Electrons between the atoms, as in an electride, count as an atom's unless the density has a maximum there.", "The remaining notes are on the crystal's structure and ground state.", "r²SCAN puts the magnetic metals Cr, Fe and Co too low in energy beside many of their compounds, so one that has been made can seem unstable, most of all where that element is among its competing phases.", "r²SCAN can give a metal moments that are too large, or that the real one lacks, and can choose the wrong order."], "caution": "The crystal's structure or ground state is in some doubt; see the notes after the results.", "structure": {"cell": {"a": 5.949}, "sites": [["Sc", "4a", 0, 0, 0], ["Co", "8c", 0.25, 0.25, 0.25], ["Ge", "4b", 0.5, 0.5, 0.5]], "relaxed_in": "r²SCAN", "starting_structure": "a calculated one from the Materials Project"}, "values": {"mean_charges_e": {"Sc": 1.42, "Co": -0.46, "Ge": -0.5}, "mean_basin_volumes_Å3": {"Sc": 9.4, "Co": 13.5, "Ge": 16.2}}, "ground_state": {"method": "r²SCAN", "program": "our DFT code", "energy_above_hull_meV_per_atom": 108, "magnetic_order": "antiferromagnetic"}, "notes_on_the_results": {"notes": ["The remaining notes are on the crystal's structure and ground state.", "In its magnetic order, a distortion strains the crystal by up to 2.5%, which is averaged out in the structure that is given."]}, "run_times": {"this_property": ["Our DFT code, r²SCAN single point with Bader charges (8 atoms, 768 k-points, spin-polarised): 74 s on 4 vCPUs (AMD EPYC)."]}}